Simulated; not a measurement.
{"formula": "Mn4Au2CN", "space_group": "P-3m1", "property": "magnetic moments under pressure", "method": {"name": "r²SCAN, from cells of slightly less and more volume with the shape and atoms relaxed, at 0 K", "program": "dft", "known_error": "In our tests of r²SCAN on three strongly magnetic metals, the net moment's fall with pressure was within 12% of the measured one in two of them, but three times too small in YFe₂, and in 29 crystals whose d ln m/d ln V was 1 or more, another meta-GGA found no magnetic order in half, and typically differed by a factor of two in the rest."}, "notes": ["r²SCAN can give V, Cr or Mn moments that are too large, or that the real metal lacks, and may then make it far too soft. In one test, on ten metals in which a third or more of the atoms were of those elements and had at least 1 μB, three bulk moduli were 24 to 43% below the measured ones, and the rest within 18%.", "The values leave out spin–orbit coupling.", "The remaining notes are on the crystal's structure and ground state.", "r²SCAN can give a metal moments that are too large, or that the real one lacks, and can choose the wrong order.", "r²SCAN's large moments on Mn made several metals' volumes over 5% too large in our tests."], "caution": "The crystal's structure or ground state is in some doubt; see the notes after the results.", "structure": {"cell": {"a": 2.98, "c": 13.294}, "sites": [["Mn", "2d", "1/3", "2/3", 0.083], ["Mn", "2d", "1/3", "2/3", 0.4141], ["Au", "2d", "1/3", "2/3", 0.7508], ["C", "1a", 0, 0, 0], ["N", "1b", 0, 0, 0.5]], "relaxed_in": "r²SCAN", "starting_structure": "a calculated one from the Open Quantum Materials Database"}, "values": {"log_moment_slope_with_log_volume": 0.69, "hydrostatic_bulk_modulus_GPa": 133}, "ground_state": {"method": "r²SCAN", "program": "dft", "energy_above_hull_meV_per_atom": 122, "magnetic_order": "antiferromagnetic"}, "notes_on_the_results": {"notes": ["With 2% less and more volume (steps of 0.02 in ln V), and the shape and atoms relaxed, in the same magnetic order, the pressure changes by +2.79 and −2.52 GPa, which is a bulk modulus of 133 GPa. Each 1% of volume changes a by 0.36% and c by 0.29%.", "The integral of the spin density's size, which is 1.96 μB per atom, changes by −1.41% when squeezed and by +1.34% when stretched, so d ln m/d ln V is 0.69.", "The remaining notes are on the crystal's structure and ground state.", "In its magnetic order, a distortion strains the crystal by up to 0.5% and shifts atoms by up to 0.06 Å, which is averaged out in the structure that is given."]}, "run_times": {"this_property": ["r²SCAN relaxation in a fixed cell, 7 runs (16 atoms, 432 k-points, spin-polarised): from 42 s (2 steps) to 80 s (4 steps) on 16 vCPUs (Intel Xeon), summing to 7.3 min."]}}